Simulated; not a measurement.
{"formula": "ScZrRuZn", "space_group": "F-43m", "property": "plasma frequency and Fermi velocity", "method": {"name": "r²SCAN", "program": "The DFT code and BoltzTraP2 26.3.1", "known_error": "In our tests on 28 metals, its plasma frequencies missed the measured ones by 13% in the median and were mostly too high, most of all in the magnets Fe and FeSn, at 1.7 and 2.6 times the measured."}, "notes": ["BoltzTraP2 interpolated the bands from 104 irreducible k-points. The sums over the Fermi surface are at 300 K, without spin–orbit coupling. The plasma frequency is Drude's, unscreened. All electrons are taken to have one mean free path λ, which isn't calculated. Correlations that make electrons heavier are left out."], "structure": {"cell": {"a": 6.555}, "sites": [["Sc", "4a", 0, 0, 0], ["Zr", "4b", 0.5, 0.5, 0.5], ["Ru", "4c", 0.25, 0.25, 0.25], ["Zn", "4d", 0.75, 0.75, 0.75]], "relaxed_in": "r²SCAN", "starting_structure": "a calculated one from the Alexandria database"}, "values": {"plasma_frequency_eV": 4.04, "rms_fermi_velocity_1e5_m_per_s": 4.01, "resistivity_times_mean_free_path_1e-16_ohm_m2": 12.4}, "ground_state": {"method": "r²SCAN", "program": "dft", "energy_above_hull_meV_per_atom": 84, "magnetic_order": "none"}, "notes_on_the_results": {"notes": ["On their own k-mesh, these sums have 0.69 states per eV and atom at the Fermi level."]}, "run_times": {"this_property": ["r²SCAN single point with band energies, 3 runs (4 atoms, 9×9×9 k-mesh): from 5 s (bands at 45 k-points) to 9 s (bands at 320 k-points) on 4 vCPUs (AMD EPYC), summing to 20 s.", "BoltzTraP2, band interpolation and Boltzmann transport, 2 runs (4 atoms, 4 bands): 5 s (45 irreducible k-points) and 5 s (104 irreducible k-points) on 4 vCPUs (Intel Xeon).", "Together these used 2.0 vCPU-minutes."]}}